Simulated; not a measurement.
{"material": "Im-3m K(110) on P4/mmm MnIr(112)", "family": "joints between two conductors", "design": {"substrate": "MnIr", "film": "K", "fit": 1}, "method": "One abrupt interface between two stoichiometric slabs in vacuum, at 0 K, with the film strained to the substrate. Indices are on the axes of each space group's standard setting. Each crystal was relaxed beforehand in r²SCAN+rVV10 in VASP. The learned potential PET-MAD ranked its faces and endings, and with D3 chose the arrangement, and but for magnetic metals and some other magnets set the film's thinning and inner displacements and each slab's far face, which DFT holds as they are. r²SCAN+rVV10 in our DFT code (PAW, 480 eV, dipole correction) relaxed up to 6 Å on each side of the interface, and the same atoms of each slab alone, for up to three pairs of endings. The values are those of the pair with the highest work of separation less the cost of its two cuts, which is the potential's less what the bare slabs gain in DFT.", "check_against_measurements": {"summary": "The works were compared with published values for 30 pairs. The 6 pairs of solid elements, whose values rest on estimated surface energies, were 0.27 J/m² off (root mean square), but the 24 of a metal on a carbide, nitride or boride, mostly measured as liquid drops and then raised by 28% (the median by which the solid metals' calculated surface energies exceed their liquids' measured surface tensions), were 1.3 J/m² too high on average, and their differences hardly beat predicting none (1.15 against 1.26 J/m²). The work functions of 41 faces, nearly all of elements, were 0.31 eV off, and 0.11 eV too low on average. Works between other compounds, and the distance, are unchecked. About a fifth of the library was added after this comparison: most of its magnets, ordered alloys and semimetals, every crystal of over 24 atoms, and those with Pr, Nd or a noble gas.", "properties": {"work of separation": {"bar": "missed, with an error in a change of 1.18 J/m², against a bar of 0.45 and 1.44 for predicting no change", "least_change_taken_as_resolved": "1.45 J/m²"}, "contact potential": {"bar": "missed, with an error in a change of 0.41 eV, against a bar of 0.30 and 0.82 for predicting no change", "least_change_taken_as_resolved": "0.45 eV"}}}, "warnings": ["r²SCAN often makes a magnetic metal's moments too large, as it may MnIr's.", "Nothing tests how far the two crystals would react in time, or whether this interface could be grown. Other faces, endings or oxygen contents can give very different values."], "substrate": {"formula": "MnIr", "space_group": "P4/mmm", "lattice_lengths_A": [2.728, 2.728, 3.598], "face": "(112)", "cells_in_the_ending": 1, "outer_planes_before_relaxing": "MnIr, MnIr at 1.3 Å, MnIr at 2.6 Å", "on_the_relaxed_bare_face": "each element's outermost atom lies at a depth of 0.0 Å for Mn and 0.2 Å for Ir", "bare_work_function_eV": 4.32}, "film": {"formula": "K", "space_group": "Im-3m", "lattice_lengths_A": [5.304, 5.304, 5.304], "face": "(110)", "cells_in_the_ending": 1, "outer_planes_before_relaxing": "K, K at 3.8 Å", "note": "The lattice lengths are the unstrained crystal's, and the bare levels the strained film's.", "bare_work_function_eV": 2.37}, "fit": "2 cells of K(110) on 2 of MnIr(112), with [001] along [11-1], in 40.7 Å² and 44 atoms; the film is strained by +2.9% and −0.5% in the plane and −0.1% along its normal", "values": {"work_of_separation_J_per_m2": 1.21, "shortest_distance_across_A": 3.22, "contact_potential_eV": -1.95}, "standard_errors": {}, "definitions": {"work_of_separation_J_per_m2": "The energy to part the interface into two relaxed slabs, with the film still strained.", "shortest_distance_across_A": "The shortest distance between an atom of the substrate and one of the film.", "contact_potential_eV": "The film's work function less the substrate's, on the bare faces that join."}, "search": ["the learned potential PET-MAD, with D3's dispersion, relaxed 32 placings, and has a work of separation of 1.08 J/m² for this one", "MnIr ends, before relaxing and in one cell of its face, in MnIr, MnIr at 1.3 Å, MnIr at 2.6 Å", "MnIr's (112) is (101) on the fcc-like axes that are often used for it", "the potential has no spin, and was given V in place of Mn", "in the search, magnetic MnIr kept its bulk's structure throughout"], "other_endings": [], "bonding": "shortest distance across 3.22 Å (K–Ir, the film's atom first); contacts within 1.17 times their covalent radii and 0.7 Å of both atoms' shortest: K–Ir 12.3 per nm² at 3.22–3.69 Å, K–Mn 12.3 per nm² at 3.61–3.77 Å", "magnetism": ["bulk MnIr is antiferromagnetic, with 3.4 µB on Mn, which came lowest from 6 collinear starts in VASP's r²SCAN before it was relaxed, by 252 meV for each magnetic atom; longer and non-collinear orders weren't tried, and the real crystal's may differ", "in our DFT code's spheres, which differ from VASP's, its magnetic atoms nearest the interface have 4.0 µB on Mn, against 4.0 µB on Mn at the bare face; inside the slab they have 3.3 µB on Mn", "MnIr's cells are counted as magnetic ones, and its slab's moments needn't cancel", "with spins started as in the bulk, the joined cell has 8.4 µB, and its parts 7.6"], "moments_of_the_structures_atoms_bohr_magnetons": [3.98, -0.0, -3.58, 0.02, 3.39, -0.03, -3.41, -0.03, 3.3, -0.01, -3.4, -0.01, 3.4, -0.01, -3.54, 0.02, 3.96, -0.0, 3.98, -0.0, -3.58, 0.02, 3.39, -0.03, -3.41, -0.03, 3.3, -0.01, -3.4, -0.02, 3.4, -0.01, -3.55, 0.02, 3.95, 0.0, 0.01, 0.01, 0.01, 0.0, -0.01, -0.0, -0.0, 0.01], "structure": {"cell_A": [[0.0, 5.276, 0.0], [-7.717, 0.0, 0.0], [0.0, 0.0, 38.4]], "symbols": "Mn Ir Mn Ir Mn Ir Mn Ir Mn Ir Mn Ir Mn Ir Mn Ir Mn Ir Mn Ir Mn Ir Mn Ir Mn Ir Mn Ir Mn Ir Mn Ir Mn Ir Mn Ir K K K K K K K K", "substrate_atoms": 36, "positions_from_the_learned_potential_A": [[-3.86, 4.54, 6.97], [-3.86, 1.9, 6.97], [-1.93, 0.68, 8.29], [-1.93, 3.31, 8.29], [-3.86, 2.09, 9.61], [-3.86, 4.72, 9.61], [-1.93, 3.5, 10.92], [-1.93, 0.86, 10.92], [-3.86, 4.91, 12.24], [-3.86, 2.27, 12.24], [-1.93, 1.04, 13.55], [-1.93, 3.68, 13.55], [-3.86, 2.45, 14.87], [-3.86, 5.09, 14.87], [-1.93, 3.86, 16.18], [-1.93, 1.23, 16.18], [-3.86, 0.0, 17.5], [-3.86, 2.64, 17.5], [0.0, 4.54, 6.97], [0.0, 1.9, 6.97], [-5.79, 0.68, 8.29], [-5.79, 3.31, 8.29], [0.0, 2.09, 9.61], [0.0, 4.72, 9.61], [-5.79, 3.5, 10.92], [-5.79, 0.86, 10.92], [0.0, 4.91, 12.24], [0.0, 2.27, 12.24], [-5.79, 1.04, 13.55], [-5.79, 3.68, 13.55], [0.0, 2.45, 14.87], [0.0, 5.09, 14.87], [-5.79, 3.86, 16.18], [-5.79, 1.23, 16.18], [0.0, 0.0, 17.5], [0.0, 2.64, 17.5], [-2.72, 1.3, 31.43], [-2.72, 3.94, 27.68], [-2.72, 1.22, 23.99], [-1.94, 3.25, 20.05], [-6.58, 3.94, 31.43], [-6.58, 1.3, 27.68], [-6.57, 4.06, 23.96], [-5.8, 2.0, 20.02]], "relaxed_positions_A": [[-3.86, 4.54, 6.97], [-3.86, 1.9, 6.97], [-1.93, 0.68, 8.29], [-1.93, 3.31, 8.29], [-3.86, 2.09, 9.61], [-3.86, 4.72, 9.61], [-1.93, 3.5, 10.92], [-1.93, 0.86, 10.92], [-3.86, 4.91, 12.24], [-3.86, 2.27, 12.24], [-1.93, 1.04, 13.58], [-1.93, 3.69, 13.54], [-3.86, 2.45, 14.82], [-3.86, 5.09, 14.86], [-1.93, 3.9, 16.19], [-1.93, 1.25, 16.26], [-3.85, -0.04, 17.52], [-3.86, 2.61, 17.37], [0.0, 4.54, 6.97], [0.0, 1.9, 6.97], [-5.79, 0.68, 8.29], [-5.79, 3.31, 8.29], [0.0, 2.09, 9.61], [0.0, 4.72, 9.61], [-5.79, 3.5, 10.92], [-5.79, 0.86, 10.92], [0.0, 4.91, 12.24], [0.0, 2.27, 12.24], [-5.79, 1.04, 13.58], [-5.79, 3.69, 13.54], [-0.0, 2.45, 14.82], [0.0, 5.09, 14.86], [-5.79, 3.89, 16.2], [-5.79, 1.24, 16.25], [-0.0, -0.04, 17.52], [0.0, 2.61, 17.37], [-2.7, 1.26, 31.47], [-2.7, 3.9, 27.73], [-2.71, 1.17, 23.91], [-1.93, 3.18, 19.89], [-6.55, 3.9, 31.47], [-6.56, 1.26, 27.73], [-6.57, 3.98, 23.89], [-5.79, 1.89, 19.89]], "largest_force_eV_per_A": 0.031}, "run_times": ["structure search with the learned potential PET-MAD and D3 (44 atoms): 77 s on 16 vCPUs (AMD EPYC).", "r²SCAN+rVV10 relaxation of a slab in our DFT code, 2 runs (36 to 44 atoms): 78 to 3,288 s each on 16 vCPUs (AMD EPYC, Intel Xeon).", "r²SCAN+rVV10 single point of a slab in our DFT code, 2 runs (36 to 44 atoms): 57 to 672 s each on 16 vCPUs (AMD EPYC, Intel Xeon).", "r²SCAN+rVV10 relaxation of a slab in our DFT code (8 atoms): 29 s on 16 vCPUs (Intel Xeon).", "r²SCAN+rVV10 single point of a slab in our DFT code (8 atoms): 27 s on 16 vCPUs (Intel Xeon)."]}